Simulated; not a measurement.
{"formula": "SrAl2", "space_group": "Fd-3m", "property": "orbital make-up of the electronic states", "method": {"name": "r²SCAN, with Löwdin's projections of the states", "program": "our DFT code", "known_error": "In our tests on 61 crystals, our DFT code and VASP agreed within 0.05 eV on a centre and 1 point on a share nine times in ten, but another choice of orbitals often changes a share by 10 to 60% of itself, and typically moves a centre by 0.1 eV, or by 0.3 for an early metal's d and 0.7 for a metal's p."}, "notes": ["Our DFT code projects the states on free atoms' orbitals, made orthogonal by Löwdin's method, and our own script averages over energy, so counts and shares are approximate.", "A shell's centre is the mean energy of the middle 80% of its filled states, over all its element's atoms, and its marks are the means around their 10% and 90% points. Its count includes its share of the bonds, so a formally empty shell has one too.", "Energies are from the Fermi level, and states are counted down to −17 eV. A shell may have gaps between its marks, so its centre is a mean and needn't be a level. Weight in a distant band can pull a mark far out, and the centre too.", "Densities of states are of both spins, and are converged to about 5%, except beside narrow peaks and in dips. Those at the Fermi level are averaged over about 0.1 eV, so beside a steep edge they take in its tail.", "The rest of the states lies in shells that aren't named, such as most elements' outer s, or in no orbital, as between the atoms. Most metals' empty p shells aren't projected on, so their neighbours' counts and shares take in part of that weight.", "The empty d shell of Sr is projected on for the shares, and not for the counts.", "The d shell of Sr is wide enough to take in part of the neighbours' states, so its weight at the Fermi level can be too high.", "The remaining notes are on the crystal's structure and ground state.", "A real form can lie above another if it is made at high pressure or temperature. DFT can also misrank two forms, as r²SCAN puts rutile above anatase, and hcp Co above bcc."], "caution": "The crystal's structure or ground state is in some doubt; see the notes after the results.", "values": {"filled_shells": {"Al 3p": {"electrons_per_atom": 2.5, "centre_eV": -2.44, "lower_mark_eV": -6.2, "upper_mark_eV": -0.4}}, "states_at_the_fermi_level_per_eV_per_atom": 0.44, "mean_states_per_eV_per_atom_in_ranges_from_the_fermi_level": {"−1.5 to 0 eV": 0.54, "−0.3 to 0 eV": 0.6, "0 to 0.3 eV": 0.38, "0 to 1.5 eV": 0.37}, "shares_at_the_fermi_level_percent": {"Al 3p": 53, "Sr 4d": 32, "the rest": 15}, "states_at_the_fermi_level_per_eV_per_atom_of_its_element": {"Sr 4d": 0.43, "Al 3p": 0.35}}, "structure": {"origin_choice": 2, "cell": {"a": 8.262}, "sites": [["Sr", "8a", 0.125, 0.125, 0.125], ["Al", "16d", 0.5, 0.5, 0.5]], "relaxed_in": "r²SCAN", "starting_structure": "a calculated one from the Materials Project"}, "ground_state": {"method": "r²SCAN", "program": "our DFT code", "energy_above_hull_meV_per_atom": 16, "magnetic_order": "none"}, "notes_on_the_results": {"notes": ["Within 1.5 eV of the Fermi level the density of states, per eV and atom and averaged over about 0.1 eV, is highest (0.73) at −1.40 eV. It stays above half of that from −2.43 to −0.73 eV, which reaches beyond those 1.5 eV. Within 1.5 eV of the Fermi level it is lowest (0.15) at +1.05 eV.", "The remaining notes are on the crystal's structure and ground state.", "The crystal lies 16 meV per atom above another structure of this formula, one from the Materials Project in space group Imma."]}, "run_times": {"this_property": ["Our DFT code, r²SCAN single point with density of states, 2 runs (6 atoms, 8×8×8 k-mesh, 14×14×14 k-mesh for the density of states): 11 to 13 s each on 4 vCPUs (AMD EPYC).", "Of these, the runs added for the analysis of the shells (methods run: r²SCAN) used 52 vCPU-seconds.", "Of these, the runs added for the analysis of the Fermi level (methods run: r²SCAN) used 44 vCPU-seconds.", "A calculation may also rest on runs that weren't added for it."]}}